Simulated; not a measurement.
{"title": "A matched pair for the selective deposition of Mo: Mo(MeCp)(CO)₂(NO), with no inhibitor, on TaN(100) and on SiO₂", "precursor": "Mo(MeCp)(CO)₂(NO) [dicarbonyl(methylcyclopentadienyl)(nitrosyl)molybdenum]", "co-reactant": "H₂ [hydrogen]", "series": ["Selective deposition: Mo(MeCp)(CO)₂(NO) [dicarbonyl(methylcyclopentadienyl)(nitrosyl)molybdenum], with no inhibitor, on two surfaces. The first is each member in turn, and the second is amorphous SiO₂ with 4.1 OH per nm²", "Selective deposition: each precursor, with no inhibitor, on two surfaces. The first is bare cubic TaN(100), distorted, and the second is amorphous SiO₂ with 4.1 OH per nm²"], "method": "Plane-wave PAW DFT, on periodic slabs. Learned potentials quenched any glass and proposed the poses and paths, and r²SCAN+rVV10 refined the lowest, so it gives the structures, bond lengths and charges. The other functionals' energies are single points on those structures, with hybrids only where the slab has a gap. A lower pose or path may exist, and only a few sorts of first reaction were searched.", "known_errors": "Such calculations failed our test of whether they predict a measured selectivity. A kinetic rule, which we fixed beforehand, turned their energies into a call of growth on one surface, on the other, or with no selectivity. It was right for 22 of 50 published cases (44%), where always saying “no selectivity” is right for 25. Of the 25 selective cases it got 6 and had 3 backwards, and it called 9 of the other 25 selective. Where all the functionals agreed it was right for 19 of 38. On 24 further cases it got 11, as does that same guess. This tests the slabs, the energies and that rule together, and says nothing of any one energy's accuracy. The simpler comparisons of rates that are given here weren't tested themselves, and neither they nor the methods' agreement should be read as a forecast of whether or where a film grows. Each surface is one small, ideal patch, which is taken to stay as it is. A rate is that of the most reactive site that was found, however scarce, so a face with few such sites can seem as reactive as one with many. Steps, grain boundaries, dirt, later reactions, the precursor's decomposition in the gas and the growth of nuclei are left out, so a ratio of first steps' rates isn't a film's selectivity. This method's transition states missed our check against measurements: r²SCAN+rVV10 put 18 of 19, mostly of small molecules on silicon and metals, lower against the gas than experiments do, and was off by 0.38 eV on average (76% of their mean size, or 3.7 decades in a rate at 250 °C), and rev-vdW-DF2 by 0.30 eV (59%). A second check judged r²SCAN+rVV10's mean errors by pass marks that we fixed beforehand. Its measurements are mostly of small molecules, and its desorptions mostly of weakly bound ones, near 200 K. The 55 free-energy barriers to desorption from metals were 22% off, mostly too high, which passes, but is no better than guessing one value for all (rev-vdW-DF2 was 30% off, mostly too low, and misses). Without Au and Ag r²SCAN+rVV10's error is 32%, which would miss. The 31 on bare oxides and graphite were 18% off, which passes (rev-vdW-DF2 was 29% off, and misses). The 20 prefactors of desorption were 1.5 decades off, mostly too high, which only just passes, but is no better than guessing one value for all. The 16 free-energy barriers to a first reaction on metals were 26% off, mostly too low, which misses (rev-vdW-DF2 was 26% off, mostly too low, and misses). The 14 free-energy barriers to a layer's decomposition on metals were 51% off, mostly too high, which misses, and is no better than guessing one value for all (rev-vdW-DF2 was 50% off, and misses). The worst was four times too high, in a perfect layer that left its fragments no free site, and 3 more layers gave no value. The 10 chances that a precursor reacts at a collision were 4.2 decades off, too high in 8, which misses, and is no better than guessing one value for all (rev-vdW-DF2 was 4.0 decades off, too high in 8, and misses). About half of those references are our estimates from the dose that saturates a face, whereas the calculation is for its best site. The 12 chances that H₂ or CH₄ reacts at a collision with a metal were 1.6 decades off, too high in 12, which passes (rev-vdW-DF2 was 1.0 decades off, too high in 10, and passes). The 43 full layers' densities were 27% off, which misses. On metals the outcome was right for 42 of 43 molecules that react on heating, and 18 of 27 that leave whole, which misses. Another 5 of its slowest cases hadn't ended. No rate was checked for a precursor of Mo, Ru or Hf, on a native oxide, or for any precursor on a layer. The TaN(100) slab isn't in its lowest form. The values here count from the slab as it was prepared, unless they say otherwise. We didn't test whether a state has taken a lower form. Our TaN(100) has only three planes, which may be too few. The SiO₂ slab isn't in its lowest form. The values here count from the slab as it was prepared, unless they say otherwise.", "definitions": "Energies are electronic ones, in eV, with no zero-point term. A binding energy, a top and a reaction energy count from the surface and the molecule apart, and are negative where they lie lower. A reaction's top is its highest saddle, or what stands in for one, and its products may lie higher still. Its barrier is that top above the whole molecule's bound state, as it's given. No barrier was searched between that state and the gas or a path's start, so the desorption barrier is taken as the binding's size. A reaction's values are those of the site where its path was followed, and its product may lie lower at another. A table of the fastest reaction's rates takes each method's own fastest at each temperature. A star marks what is bound to the surface, and ·H a molecule or ligand that has taken up a hydrogen.", "rates": {"about": "Rates are by transition-state theory, from each named method's energies on r²SCAN+rVV10's structures, with a value for each temperature. The spread is the range of the methods' logarithms. rev-vdW-DF2 and optB88-vdW are close kin, so their agreement shows little. Gases are ideal, with their translation, rigid rotation, symmetry number and spin. Calculated vibrations are r²SCAN+rVV10's harmonic ones, of the whole molecule and of the surface's light atoms that it engages. A small imaginary one counts as real, and any under 50 cm⁻¹ is raised to that. Estimated vibrations come from a rule of ours, which turns a gas's rigid motions into soft vibrations and is fitted to calculated ones, so their prefactors are only typical ones. On 919 calculated states, most of them outside that fit, it misses the free energy's thermal part by 12% on average (about 13-fold in a rate at 280 °C), and by far more with bulky ligands, so it's shifted to match a like calculated state where there is one. Where H₂ meets a precursor's fragment, the estimate for a top or an added product is instead the median of the like calculated ones, which misses those by 7% on average. Every site is taken to cover 0.2 nm², to match the calculated one, to ignore its neighbours and to trap each molecule that strikes it while it's empty. Desorption follows from that by detailed balance. “At once” marks a constant over kT/h, about 10¹³ s⁻¹, where this theory fails and no spread is given. A reaction's rate is how fast an unreacted site is converted for good, if that were its only reaction. A product can fall back until its by-product leaves, or until a further step uses it up, which is assumed to take a second. Only the time that a site spends unreacted is counted, so a rate can exceed that step's. An H atom that splits off an arriving molecule on a metal is assumed not to return. The rate includes the wait for a molecule, so it can't exceed the collisions, and methods that all reach that limit may still differ on the barrier. Tunnelling, other conformers and a weakly bound molecule's free gliding are left out, so the spread isn't the whole error. These are single steps on an ideal face, and not rates of growth.", "celsius": [150, 250, 350], "pressures_Pa": {"precursor": 10, "co-reactant": 100}}, "surfaces": {"TaN(100)": {"is": "bare cubic TaN(100), distorted", "note": "Real cubic TaN has vacancies. This perfect, thin slab distorts, which lifts one top N in four and lowers the energy by about 0.17 eV for each top Ta. That pattern is this cell's, not a measured one, and an adsorbate can change it.", "work_function_eV": {"r²SCAN+rVV10": 3.34}}, "SiO₂": {"is": "amorphous SiO₂ with 4.1 OH per nm²", "note": "This is one patch of 1.5 nm² of one glass, whose sites differ from each other and from other patches'. It has strained small rings, and hollows about 5 Å deep.", "slab's_band_edges_from_the_vacuum_eV": {"r²SCAN+rVV10": {"highest_filled": -8.15, "lowest_empty": -1.93}, "HSE06-D3(BJ)": {"highest_filled": -9.09, "lowest_empty": -1.75}}}}, "precursor_on_the_clean_surfaces": {"TaN(100)": {"cell": "1.54 nm², 96 atoms before the gas, 3×3 k-points and 540 eV", "doubts": ["Some of these results are doubtful; see the notes after them."], "whole_molecule": {"held_by": "2 bonds between its N and the face's Ta, 3 bonds between its O and the face's Ta and 1 bond between its C and the face's Ta", "shortest_distances_Å": {"its N to the face's Ta": 1.99, "its O to the face's Ta": 1.98, "its C to the face's Ta": 2.24}, "its_most_stretched_bond": "N–O, by 24%", "bader_charge_of_the_bound_molecule_e": -2.17, "binding_energy_eV": {"r²SCAN+rVV10": -4.69, "rev-vdW-DF2": -3.86, "optB88-vdW": -4.12, "spread": "0.83 eV (18%)"}, "vibrations": "calculated"}, "fastest_reaction_by_r²SCAN+rVV10_at_250_C": {"equation": "Mo(MeCp)(CO)₂(NO) → MoC₈H₇NO₂* + O*", "doubts": ["Some of these results are doubtful; see the notes after them."], "sort": "a reaction in which its N–O bond parts", "lengths_at_its_top_Å": {"N–O, parting": 1.61}, "bader_charge_of_the_gas's_atoms_at_its_end_e": -3.15, "reaction_energy_eV": {"r²SCAN+rVV10": -7.97, "rev-vdW-DF2": -6.93, "optB88-vdW": -7.4, "spread": "1.04 eV (13%)"}, "vibrations": "calculated", "log10_prefactor_per_second_at_250_C": 13.9, "notes_on_the_results": {"doubts": ["An approximate top stands in for its transition state, so its rate is rough.", "Its saddle is DFT's version of a proposed path's top, and wasn't joined to the reactants and the product, so a higher one may lie on the way.", "Its reaction energy is that of a lower form of the product, to which no way was calculated."]}}, "log10_rate_of_the_fastest_reaction_per_site_per_second": {"r²SCAN+rVV10": [4.2, 4.2, 4.1], "rev-vdW-DF2": [4.2, 4.2, 4.1], "optB88-vdW": [4.2, 4.2, 4.1], "spread": [0.0, 0.0, 0.0]}, "other_reactions": [{"equation": "Mo(MeCp)(CO)₂(NO) → Mo(MeCp)(CO)(NO)* + CO*", "doubts": ["Some of these results are doubtful; see the notes after them."], "r²SCAN+rVV10": {"reaction_energy_eV": -4.15}, "notes_on_the_results": {"doubts": ["At 250 °C its product mostly falls back.", "One of its bonds parts where no saddle was located, so its saddle is that of another stage.", "Its reaction energy is that of a lower form of the product, to which no way was calculated."]}}, {"equation": "Mo(MeCp)(CO)₂(NO) → O* + C₈H₇MoNO₂*", "notes_on_the_results": {"doubts": ["No path was found."]}}], "notes_on_the_results": {"doubts": ["The bound molecule has a bond far longer than in the gas (N–O, by 24%), so it's only loosely called whole.", "No result was reached for scission of its N–O bond, which might be fast.", "The single point of the bound molecule has a force of 0.20 eV/Å, where the run that made its structure had 0.02. That run had no spin, and the single point has moments.", "The program warned of the electronic state or energy of the bound molecule (changed order)."]}}, "SiO₂": {"cell": "1.45 nm², 101 atoms before the gas, 1×1 k-points and 540 eV", "doubts": ["Some of these results are doubtful; see the notes after them."], "whole_molecule": {"held_by": "2 hydrogen bonds between its O and the face's H", "shortest_distances_Å": {"its O to the face's H": 1.76}, "its_most_stretched_bond": "N–O, by 3%", "bader_charge_of_the_bound_molecule_e": 0.03, "binding_energy_eV": {"r²SCAN+rVV10": -1.17, "rev-vdW-DF2": -1.04, "optB88-vdW": -1.4, "HSE06-D3(BJ)": -1.32, "ωB97M-V": -1.34, "spread": "0.36 eV (31%)"}, "vibrations": "calculated", "desorption": {"log10_prefactor_per_second_at_250_C": 19.3, "log10_rate_constant_per_second": {"r²SCAN+rVV10": [6.5, 9.0, 10.6], "rev-vdW-DF2": [8.1, 10.2, 11.7], "optB88-vdW": [3.7, 6.7, 8.7], "HSE06-D3(BJ)": [4.7, 7.5, 9.4], "ωB97M-V": [4.5, 7.3, 9.2], "spread": [4.4, 3.5, 3.0]}}}, "fastest_reaction_by_r²SCAN+rVV10_at_250_C": {"equation": "O–H* + Mo(MeCp)(CO)₂(NO) → O–Mo(CO)₂(NO)* + MeCpH", "sort": "exchange of its MeCp with the face's O–H", "lengths_at_its_top_Å": {"O–H, parting": 0.98, "H–C, forming": 1.93, "Mo–O, forming": 2.52}, "reaction_energy_with_the_by_product_in_the_gas_eV": {"r²SCAN+rVV10": 0.56, "rev-vdW-DF2": 0.67, "optB88-vdW": 0.36, "HSE06-D3(BJ)": 0.55, "ωB97M-V": 0.63, "spread": "0.31 eV (55%)"}, "desorption_barrier_of_the_by_product_eV": {"r²SCAN+rVV10": 1.0, "rev-vdW-DF2": 0.9, "optB88-vdW": 1.02, "HSE06-D3(BJ)": 0.94, "ωB97M-V": 1.04, "spread": "0.14 eV (14%)"}, "vibrations": "calculated", "log10_prefactor_per_second_at_250_C": 14.2}, "log10_rate_of_the_fastest_reaction_per_site_per_second": {"r²SCAN+rVV10": [-9.2, -7.7, -6.6], "rev-vdW-DF2": [-11.1, -9.2, -7.9], "optB88-vdW": [-7.5, -5.8, -5.0], "HSE06-D3(BJ)": [-8.4, -6.9, -6.0], "ωB97M-V": [-8.6, -7.2, -6.3], "spread": [3.6, 3.4, 2.9]}, "other_reactions": [{"equation": "Mo(MeCp)(CO)₂(NO) → Mo(MeCp)(CO)(NO)* + CO", "doubts": ["Some of these results are doubtful; see the notes after them."], "r²SCAN+rVV10": {"reaction_energy_with_the_by_product_in_the_gas_eV": 0.7}, "notes_on_the_results": {"doubts": ["Another proposed path, which might be lower, came to nothing in DFT."]}}], "notes_on_the_results": {"doubts": ["D3's coefficients for Mo switch near these structures, by a step of about 0.09 eV for each such atom, so HSE06-D3(BJ)'s values are less sure."]}}}, "co_reactant_on_the_clean_surface": {"TaN(100)": {"cell": "1.54 nm², 96 atoms before the gas, 3×3 k-points and 510 eV", "doubts": ["Some of these results are doubtful; see the notes after them."], "whole_molecule": {"held_by": "no bond or hydrogen bond, going by distances", "shortest_distances_Å": {"its H to the face's Ta": 2.24}, "bader_charge_of_the_bound_molecule_e": 0.0, "binding_energy_eV": {"r²SCAN+rVV10": -0.19, "rev-vdW-DF2": -0.08, "optB88-vdW": -0.08, "spread": "0.11 eV (58%)"}, "vibrations": "calculated", "desorption": {"log10_rate_constant_per_second": {"r²SCAN+rVV10": ["at once", "at once", "at once"], "rev-vdW-DF2": ["at once", "at once", "at once"], "optB88-vdW": ["at once", "at once", "at once"]}}}, "fastest_reaction_by_r²SCAN+rVV10_at_250_C": {"equation": "H₂ → H* + H*, on the face's metal atoms", "doubts": ["Some of these results are doubtful; see the notes after them."], "sort": "scission of its H–H bond on the face's metal atoms", "lengths_at_its_top_Å": {"H–H, parting": 1.07}, "bader_charge_of_the_gas's_atoms_at_its_end_e": -0.92, "barrier_eV": {"r²SCAN+rVV10": 0.33, "rev-vdW-DF2": 0.38, "optB88-vdW": 0.4, "spread": "0.07 eV (21%)"}, "top_eV": {"r²SCAN+rVV10": 0.13, "rev-vdW-DF2": 0.3, "optB88-vdW": 0.32, "spread": "0.19 eV (146%)"}, "reaction_energy_eV": {"r²SCAN+rVV10": -1.17, "rev-vdW-DF2": -0.83, "optB88-vdW": -0.94, "spread": "0.34 eV (29%)"}, "vibrations": "calculated", "log10_prefactor_per_second_at_250_C": 12.2, "notes_on_the_results": {"doubts": ["By r²SCAN+rVV10 at 250 °C its H could return within a second, so its rate holds only if that H is carried off."]}}, "log10_rate_of_the_fastest_reaction_per_site_per_second": {"r²SCAN+rVV10": [2.4, 2.7, 2.9], "rev-vdW-DF2": [0.4, 1.1, 1.5], "optB88-vdW": [0.2, 0.9, 1.4], "spread": [2.2, 1.8, 1.5]}, "other_reactions": [{"equation": "H₂ → H* + H*, with one H going to the face's N", "r²SCAN+rVV10": {"top_eV": 0.4, "reaction_energy_eV": -0.54}, "notes_on_the_results": {"doubts": ["At 250 °C its product mostly falls back."]}}], "notes_on_the_results": {"doubts": ["The single point of the bound molecule has a force of 0.13 eV/Å, where the run that made its structure had 0.02. That run had no spin, and the single point has moments."]}}}, "co_reactant_on_what_the_precursor_leaves_at_250_C": {"SiO₂": {"the_fragment": "It's the product of O–H* + Mo(MeCp)(CO)₂(NO) → O–Mo(CO)₂(NO)* + MeCpH. The fragment is taken as given. By r²SCAN+rVV10 at 250 °C and 10 Pa it forms at 10^-7.7 s⁻¹ for each site. An atom that is called the face's may be the fragment's.", "cell": "1.45 nm², 107 atoms before the gas, 1×1 k-points and 540 eV", "whole_molecule": {"held_by": "no bond or hydrogen bond, going by distances", "shortest_distances_Å": {"its H to the face's Mo": 2.08}, "its_most_stretched_bond": "H–H, by 4%", "bader_charge_of_the_bound_molecule_e": 0.01, "binding_energy_eV": {"r²SCAN+rVV10": -0.31, "rev-vdW-DF2": -0.26, "optB88-vdW": -0.26, "HSE06-D3(BJ)": -0.32, "ωB97M-V": -0.34, "spread": "0.08 eV (26%)"}, "vibrations": "calculated", "desorption": {"log10_prefactor_per_second_at_250_C": 14.9, "log10_rate_constant_per_second": {"r²SCAN+rVV10": [12.5, 12.9, "at once"], "rev-vdW-DF2": ["at once", "at once", "at once"], "optB88-vdW": ["at once", "at once", "at once"], "HSE06-D3(BJ)": [12.4, 12.9, "at once"], "ωB97M-V": [12.1, 12.6, 13.0]}}}, "fastest_reaction_by_r²SCAN+rVV10_at_250_C": {"equation": "Mo(CO)₂(NO)* + H₂ → Mo(CO)(NO)(H₂)* + CO", "doubts": ["Some of these results are doubtful; see the notes after them."], "sort": "displacement of the fragment's CO", "lengths_at_its_top_Å": {"Mo–C, parting": 3.67, "Mo–H, forming": 1.73}, "barrier_eV": {"r²SCAN+rVV10": 1.64, "rev-vdW-DF2": 1.67, "optB88-vdW": 1.64, "HSE06-D3(BJ)": 1.52, "ωB97M-V": 1.22, "spread": "0.45 eV (27%)"}, "top_eV": {"r²SCAN+rVV10": 1.33, "rev-vdW-DF2": 1.42, "optB88-vdW": 1.38, "HSE06-D3(BJ)": 1.2, "ωB97M-V": 0.88, "spread": "0.54 eV (41%)"}, "reaction_energy_with_the_by_product_in_the_gas_eV": {"r²SCAN+rVV10": 1.46, "rev-vdW-DF2": 1.47, "optB88-vdW": 1.54, "HSE06-D3(BJ)": 1.33, "ωB97M-V": 1.03, "spread": "0.51 eV (35%)"}, "desorption_barrier_of_the_by_product_eV": {"r²SCAN+rVV10": 0.33, "rev-vdW-DF2": 0.28, "optB88-vdW": 0.38, "HSE06-D3(BJ)": 0.2, "ωB97M-V": 0.29, "spread": "0.18 eV (55%)"}, "vibrations": "calculated", "log10_prefactor_per_second_at_250_C": 13.2, "notes_on_the_results": {"doubts": ["Its saddle is very loose, or another motion's."]}}, "log10_rate_of_the_fastest_reaction_per_site_per_second": {"r²SCAN+rVV10": [-12.1, -8.9, -6.8], "rev-vdW-DF2": [-13.1, -9.7, -7.5], "optB88-vdW": [-12.6, -9.4, -7.2], "HSE06-D3(BJ)": [-10.6, -7.7, -5.8], "ωB97M-V": [-6.7, -4.6, -3.2], "spread": [6.4, 5.1, 4.3]}, "other_reactions": [{"equation": "Mo(CO)₂(NO)* + H₂ → MoH(CO)₂(NO)* + H*, with that H on an atom that held the fragment", "r²SCAN+rVV10": {"top_eV": 0.67, "reaction_energy_eV": 0.55}, "notes_on_the_results": {"doubts": ["At 250 °C its product mostly falls back."]}}]}}, "comparison": {"about": "These are calculated steps on ideal slabs, and no forecast of whether or where a film grows, even where the methods agree. A rule that we built on such steps called 22 of 50 published cases of selective deposition rightly (44%), where always saying “no selectivity” gets 25. What follows comes from the same states as the rates above. The precursor's uptake is how often an empty site gains it for at least a second. Where the bound molecule stays that long, every collision is assumed to count, less any that a calculated saddle before that state turns back. Otherwise it's the collisions times the chance of its likeliest reaction that leaves its central atom there. It has a range where a product can fall back or carry that atom off, or where the whole molecule, if it ignored its neighbours, would fill most sites but leaves within a second, as the further step that uses that state up takes a second or no time. Where r²SCAN+rVV10 has a by-product leave within that second, its calculated exit is the further step, and gives no range.", "log10_of_the_precursor's_uptake_on_TaN(100)_over_that_on_SiO₂": {"r²SCAN+rVV10": [13.4, 11.8, 10.7], "rev-vdW-DF2": [15.3, 13.4, 12.0], "optB88-vdW": ["0.0 to 11.1", 9.9, 9.1], "spread": [15.3, 3.5, 2.9]}, "at_250_C": "By r²SCAN+rVV10, on TaN(100) the precursor binds by 4.7 eV and stays, and is assumed to be taken up at every collision, which is an upper limit, as any barrier on its way in is left out. On TaN(100) its bound state already has a bond far longer than in the gas, and so is partly reacted. On SiO₂ the precursor is taken up by reacting (O–H* + Mo(MeCp)(CO)₂(NO) → O–Mo(CO)₂(NO)* + MeCpH), at about 10^-8 s⁻¹. Its calculated uptake is at least tenfold faster on TaN(100) by all 3 methods."}, "run_times": {"about": "Measured hours of all the calculations that this pair draws on, most of which other records share. A card is a GPU.", "programs": ["dft", "dft", "PET-MAD-S 1.6.0", "simple-dftd3 1.7"], "r²SCAN+rVV10": {"core_hours": 4123.04}, "rev-vdW-DF2": {"core_hours": 176.53}, "optB88-vdW": {"core_hours": 167.65}, "HSE06-D3(BJ)": {"core_hours": 53.0, "card_hours": 0.01}, "ωB97M-V": {"core_hours": 202.15, "card_hours": 0.01}, "searches, and other runs": {"core_hours": 588.72, "card_hours": 0.12}}}